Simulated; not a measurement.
{"molecule": "SnF4(SMe2)", "what": "The cross section and rate for the ionisation of (dimethyl sulfide)tetrafluorotin by electrons, with its polarisability, in the gas", "formula": "C2H6F4SSn", "ligands": {"SMe2": "dimethyl sulfide"}, "about": "Each species is calculated as one molecule in vacuum, in its lowest form found. Molecules are chosen to fill series, and some have never been made.", "series": ["The ions of MF4(SMe2), in the gas", "The ions of SnF4L (L neutral), in the gas"], "method": {"structure": "The lowest form found of the neutral, a singlet, from starts that the learned potential OrbMol-v2 proposed. It was relaxed in ωB97X-D3(BJ), in PySCF.", "cross_section": "The binary-encounter-Bethe (BEB) model of Kim and Rudd (Phys. Rev. A 50, 3954), a formula with no fitted constant, on the binding and kinetic energies of Hartree–Fock orbitals from PySCF 2.15.1. Those are in def2-TZVP. The level with the largest share (94%) of the orbital that ωB97X-D3(BJ)'s ion lacks is moved to ωB97M-V's vertical ionisation energy, as is any that lies above that, and the others keep Hartree–Fock's energies, which are often too deep. The rates depend strongly on those levels, so they're rougher than the peak. It's the total over all the ions that a collision gives, but leaves out excitation followed by autoionisation. Orbitals of like energies are listed together. Atoms beyond Ne have that basis uncontracted, and SBKJC core potentials, after Huo and Kim (Chem. Phys. Lett. 319, 576). Ionisation from those cores is left out.", "on_G₀W₀'s_levels": "The same sum, on ωB97X-D3(BJ)'s orbitals in that basis, with their binding energies from PySCF's G₀W₀ (density-fitted, by analytic continuation), and with no level moved. Each estimates a band of the photoelectron spectrum, without spin–orbit coupling, though beyond about 20 eV a real band often breaks up into satellites. Levels that DFT puts deeper than 40 eV only keep DFT's energies, and are marked so. A level's make-up is Löwdin's, in the free atoms' orbitals.", "dipole_and_polarisability": "ωB97M-V without its VV10 term, in PySCF, with all electrons in x2c-TZVPPall and diffuse functions. The polarisability is the electronic part alone, from the dipole in small static fields."}, "checks_against_measurements": ["On 13 measured peak cross sections of main-group molecules (etchants, CO2 and halides of Si, Ga, Ge and Sn), BEB on Hartree–Fock's levels is off by a mean of 1.54 Å² (20.6%), and it misses the limits that were set beforehand (20% in values, 50% in their differences, and 85% of those with the right sign). Its mean signed error is -9.8%, and its largest is 3.71 Å². Its differences between related molecules are 38% off, and 10 of the 11 that are clearly not zero have the right sign. On those 13, BEB on G₀W₀'s levels is off by 22.7%, and misses the limits too. On 7 more (alcohols, oxides of nitrogen and C2H2), which are too few to judge, the two are off by 12.5% and 20.6%, or 16.1% and 19.5% with a rough value for SiMe4.", "The rates, and the cross sections away from the peak, aren't checked.", "On 240 measured photoelectron bands up to 20 eV, of 50 small closed-shell molecules with no metal (matched in order), G₀W₀ is off by a mean of 0.24 eV (1.6%) and at most 1.0 eV, which passes the limit of 3% that was set beforehand. On 58 measured first bands of closed shells, many with heavy atoms, G₀W₀ is off by a mean of 0.15 eV (1.3%) and at most 0.5 eV, which passes the limit of 3% that was set beforehand. Radicals' aren't checked.", "On 16 measured polarisabilities (of hydrides, halides, three metallocenes and OsO4), ωB97M-V is off by a mean of 0.31 Å³ (3.6%), which passes the limit of 6% that was set beforehand, as do its trends. It had no case like this one, so this counts as unchecked."], "vertical_ionisation_energy_eV": {"ωB97M-V": 10.88, "PBE0-D3(BJ)": 10.71, "r²SCAN-D4": 10.51, "B2GP-PLYP-D3(BJ)": 10.89}, "Hartree–Fock_orbitals_[binding_eV,kinetic_eV,electrons]": [[11.9, 28.8, 2, "moved to the ionisation energy"], [13.8, 30.8, 2], [15.1, 29.8, 2], [16.2, 83.8, 6], [16.6, 45.4, 2], [16.7, 63.1, 2], [16.8, 80.7, 4], [16.9, 71.3, 2], [17.1, 63.4, 2], [17.2, 55.5, 2], [17.5, 49.9, 2], [18.0, 45.7, 2], [18.0, 64.0, 2], [18.1, 71.0, 2], [18.6, 44.2, 2], [20.4, 57.2, 2], [23.8, 26.4, 2], [27.3, 34.1, 2], [31.0, 21.2, 2], [41.5, 105.1, 6], [42.1, 101.0, 2], [307.5, 435.9, 4], [714.5, 1013.4, 8]], "BEB_cross_section_Å²": {"12 eV": 0.129, "15 eV": 0.546, "20 eV": 2.58, "30 eV": 7.28, "50 eV": 12.1, "70 eV": 13.8, "100 eV": 14.2, "200 eV": 12.3, "500 eV": 7.72, "1000 eV": 4.81}, "its_peak": {"eV": 96, "Å²": 14.2}, "BEB_rate_coefficient_for_Maxwellian_electrons_m³_per_s": {"kT = 2 eV": {"value": 9.8e-17, "with_the_methods'_highest_and_lowest_ionisation_energies": [9.7e-17, 1.2e-16]}, "kT = 3 eV": {"value": 1.1e-15, "with_the_methods'_highest_and_lowest_ionisation_energies": [1.1e-15, 1.2e-15]}, "kT = 5 eV": {"value": 9.9e-15, "with_the_methods'_highest_and_lowest_ionisation_energies": [9.8e-15, 1e-14]}, "kT = 10 eV": {"value": 6.9e-14, "with_the_methods'_highest_and_lowest_ionisation_energies": [6.9e-14, 7.1e-14]}}, "on_G₀W₀'s_levels": {"G₀W₀_levels_[binding_eV,kinetic_eV,electrons,make-up]": [[11.3, 33.9, 2, "68% S 3p"], [13.1, 38.6, 2, "42% S 3p"], [14.0, 85.8, 4, "98% F 2p"], [14.4, 82.5, 6, "95% F 2p"], [14.5, 38.9, 2, "46% C 2p, 20% H 1s"], [14.6, 79.2, 6, "93% F 2p"], [15.4, 62.8, 2, "66% F 2p"], [15.7, 55.3, 2, "52% F 2p, 26% C 2p"], [15.9, 72.6, 2, "87% F 2p"], [16.0, 46.9, 2, "39% F 2p, 34% C 2p"], [16.3, 28.9, 2, "51% C 2p, 22% H 1s"], [16.8, 26.2, 2, "53% C 2p, 26% H 1s"], [17.0, 33.5, 2, "41% C 2p, 20% H 1s"], [18.4, 50.9, 2, "53% F 2p, 21% Sn 5s"], [21.4, 27.6, 2, "26% S 3s, 25% H 1s"], [24.3, 35.0, 2, "53% C 2s, 34% H 1s"], [26.8, 21.1, 2, "40% S 3s, 29% C 2s"], [35.4, 106.1, 6, "92% F 2s"], [36.0, 99.9, 2, "88% F 2s"], [281.4, 435.5, 4, "99% C 1s", "DFT's"], [672.8, 1012.9, 8, "100% F 1s", "DFT's"]], "BEB_cross_section_Å²": {"12 eV": 0.0665, "15 eV": 0.648, "20 eV": 3.78, "30 eV": 9.25, "50 eV": 14.5, "70 eV": 16.3, "100 eV": 16.6, "200 eV": 14.1, "500 eV": 8.78, "1000 eV": 5.45}, "its_peak": {"eV": 90, "Å²": 16.6}, "BEB_rate_coefficient_for_Maxwellian_electrons_m³_per_s": {"kT = 2 eV": 1.1e-16, "kT = 3 eV": 1.4e-15, "kT = 5 eV": 1.3e-14, "kT = 10 eV": 8.8e-14}, "agreement": "Its first level, at 11.29 eV, is 4% above ωB97M-V's vertical ionisation energy. Its peak is 17% above that on Hartree–Fock's levels, and its rate at kT = 3 eV is 31% above theirs."}, "in_ωB97M-V": {"dipole_moment_D": 7.09, "mean_polarisability_Å³": 12.1}, "atoms_in_ωB97X-D3(BJ)_Å": "Sn 0.000 0.000 0.000; F -0.408 1.255 1.387; F -1.648 -0.937 0.053; F -0.129 0.692 -1.783; F 1.134 -1.530 0.193; C 3.039 0.616 -1.403; S 2.270 1.219 0.103; C 1.774 2.877 -0.374; H 2.351 0.731 -2.250; H 3.257 -0.448 -1.239; H 3.973 1.166 -1.575; H 1.167 2.840 -1.288; H 1.176 3.277 0.456; H 2.670 3.494 -0.520", "run_times": ["ωB97X-D3(BJ) relaxations of a neutral species, with its vibrations, and its single points in four functionals and with spin–orbit coupling, and its ions at that structure, its Hartree–Fock orbitals and its dipole in small fields, in PySCF (14 atoms): 835 s on 8 vCPUs (Intel Xeon).", "ωB97X-D3(BJ) single points of a neutral and its cation, with the neutral's Hartree–Fock orbitals and G0W0 levels, in PySCF (14 atoms): 187 s on 8 vCPUs (AMD EPYC)."]}